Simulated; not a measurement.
{"formula": "TlCl", "space_group": "Pm-3m", "property": "relaxed structure and ground state", "method": {"name": "revPBE", "program": "dft", "in_general": "The crystal is relaxed with density functional theory in a plane-wave PAW code, using revPBE, a GGA functional, with spin. DFT starts from a learned potential's guess (PET-MAD or PET-OMat) where that lies near the starting structure, and from the starting structure too where the guess goes far. A few collinear magnetic orders are tried wherever a moment survives, and the relaxation keeps the starting symmetry unless such an order lowers it. All this is at 0 K, for perfectly ordered crystals, without zero-point energy, spin–orbit coupling, a Hubbard U or long-range dispersion forces.", "caveats": ["Spin–orbit coupling, which is left out, may narrow this gap. In our tests on 202 insulators with thallium, pooled over methods from PBE and r²SCAN to hybrids and G₀W₀, it took 0.15 eV off the gap in the median, and up to 1.0."]}, "structure": {"cell": {"a": 4.003}, "sites": [["Tl", "1a", 0, 0, 0], ["Cl", "1b", 0.5, 0.5, 0.5]], "relaxed_in": "revPBE", "starting_structure": "a measured one from the Crystallography Open Database", "before_relaxation": {"space_group": "Pm-3m", "cell": {"a": 3.834}, "sites": [["Tl", "1a", 0, 0, 0], ["Cl", "1b", 0.5, 0.5, 0.5]]}}, "values": {"volume_Å3_per_atom": 32.08, "density_g_per_cm3": 6.21, "formation_energy_eV_per_atom": -0.972, "band_gap_eV": 2.49, "least_direct_gap_eV": 2.49, "magnetic_order": "none"}, "measured": ["Measured at an unlisted temperature: a = 3.834 Å (Wyckoff, Crystal Structures, volume 1, 1963; COD 9008794). That cell is probably in the old kX units, and so may be 0.2% too short. The relaxed volume is 13.8% larger."], "notes_on_the_results": {"notes": ["Relaxed TlCl: space group Pm-3m, 2 atoms in the primitive cell, 32.08 Å³ per atom, 6.21 g/cm³", "Neighbours: Tl has 8 Cl at 3.47 Å [TlCl₈ cube]. Cl has 8 Tl at 3.47 Å.", "Formation energy: −0.972 eV per atom, from hcp Tl (space group P6_3/mmc) and Cl₂ molecules.", "Magnetism: no moments survive from a start with parallel spins.", "Band gap (revPBE): 2.49 eV, direct, at X. Spin–orbit coupling, which is left out, may narrow this gap. In our tests on 202 insulators with thallium, pooled over methods from PBE and r²SCAN to hybrids and G₀W₀, it took 0.15 eV off the gap in the median, and up to 1.0."]}, "run_times": {"this_calculation": ["The learned potential PET-MAD, first guess at the structure, which DFT may not use (2 atoms): 14 s on 4 vCPUs (AMD EPYC).", "revPBE single point (2 atoms, 256 k-points, spin-polarised): 2 s on 4 vCPUs (Intel Xeon).", "revPBE relaxation, 2 runs (2 atoms): 1 s (9×9×9 k-mesh, 2 steps) and 4 s (256 k-points, 8 steps) on 4 vCPUs (Intel Xeon).", "revPBE single point with band energies, 2 runs (2 atoms, 128 k-points): 1 s (bands at 45 k-points) and 1 s (bands at 4 k-points) on 4 vCPUs (Intel Xeon).", "Together these used 92 vCPU-seconds."]}}